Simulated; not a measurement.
{"formula": "Ti3Cr2Si3", "space_group": "P6_3/mcm", "property": "magnetic moments under pressure", "method": {"name": "r²SCAN, from cells of slightly less and more volume with the shape and atoms relaxed, at 0 K", "program": "dft", "known_error": "In our tests of r²SCAN on three strongly magnetic metals, the net moment's fall with pressure was within 12% of the measured one in two of them, but three times too small in YFe₂, and in 29 crystals whose d ln m/d ln V was 1 or more, another meta-GGA found no magnetic order in half, and typically differed by a factor of two in the rest."}, "notes": ["The remaining notes are on the crystal's structure and ground state.", "r²SCAN can give a metal moments that are too large, or that the real one lacks, and can choose the wrong order."], "structure": {"cell": {"a": 7.237, "c": 4.824}, "sites": [["Ti", "6g", 0.2423, 0, 0.25], ["Cr", "4d", "1/3", "2/3", 0], ["Si", "6g", 0.5965, 0, 0.25]], "relaxed_in": "r²SCAN", "starting_structure": "a guess, made by putting other elements into another crystal's structure, and relaxing or resizing it with learned potentials"}, "values": {"log_moment_slope_with_log_volume": 8.04, "hydrostatic_bulk_modulus_GPa": 146}, "ground_state": {"method": "r²SCAN", "program": "dft", "energy_above_hull_meV_per_atom": 0, "magnetic_order": "antiferromagnetic"}, "notes_on_the_results": {"notes": ["With 2% less and more volume (steps of 0.02 in ln V), and the shape and atoms relaxed, in the same magnetic order, the pressure changes by +3.10 and −2.76 GPa, which is a bulk modulus of 146 GPa. Each 1% of volume changes a by 0.32% and c by 0.37%.", "The integral of the spin density's size, which is 0.41 μB per atom, changes by −16.68% when squeezed and by +15.46% when stretched, so d ln m/d ln V is 8.04."]}, "run_times": {"this_property": ["r²SCAN relaxation in a fixed cell, 5 runs (16 atoms, 490 k-points, spin-polarised): from 21 s (1 step) to 98 s (4 steps) on 16 vCPUs, summing to 4.7 min."]}}